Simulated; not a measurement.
{"material": "amorphous SiO₂/largely crystalline HfO₂ with an oxide layer of 50% Ga and 50% Ta", "family": "dipole layers between amorphous silica and largely crystalline hafnia", "design": {"dopant": "Ta", "codopant": "Ga", "share": 50}, "added_cations_1e14_per_cm2": {"Ga": 3.63, "Ta": 3.63}, "method": "Learned potentials made this structure. NEP89 quenched the two films, and PET-MAD relaxed them, and then, with every mass set to 25 u, melted the middle of the stack at 5000 K, held it at 3200 K for 4.5 ps, cooled it to 1400 K in 9 ps and then to 100 K, and relaxed it. r²SCAN at 500 eV (PAW, Γ point, dipole correction) then relaxed it for up to 12 steps, towards 0.12 eV/Å. Atoms tagged 0 stayed where the potentials put them, and those tagged 2 moved as one body. The undoped stacks' and crystalline oxides' values were calculated beforehand in the DFT code, with the same PAW files. A threshold shift is the vacuum step of a blank, which is the same stack with a layer of HfO₂, less this stack's.", "check_against_measurements": "This method missed its check: for six elements, differences between mean shifts were 0.32 V off, where 0.25 was allowed and predicting no change gives 0.44. That supports a large change's direction, and not its size. The other quantities are unchecked. No measured shift was compared for Ga.", "limits": "There is no silicon channel, gate metal or fixed charge, and the layer was put at the interface by hand. The potentials have no explicit long-range electrostatics. PET-MAD's energies favour large dipoles more than r²SCAN's do, so it probably exaggerates differences between layers. The slab's free faces can set its gap. The melt's height is fixed by an assumed volume for each oxide, which the added thickness mostly repeats.", "note": "This is one small glass. Its step scatters from glass to glass by 0.6 to 1.2 V, depending on the layer, so only the mean of many is a prediction. A state's shares are as the DFT code divides it among the atoms, and another division would give other shares.", "zero_of_the_shifts": "The blank only adds HfO₂ to HfO₂, which should shift nothing, yet its vacuum step lies 0.26 ± 0.05 V from that of the stack with no layer, for an unknown cause. So the zero of these shifts is unsure by about that much, and those from the blank were mostly more negative than the measured ones.", "threshold_shift_of_all_cells_V": {"mean": 0.022, "standard_error": 0.058, "cells": 127, "mean_from_the_stack_with_no_layer": 0.29}, "r2SCAN": {"vacuum_step_hafnia_less_silica_eV": -2.477, "slab_gap_eV": 3.884, "highest_filled_state_shares": {"Si": 0.03, "O": 0.96, "Hf": 0.0, "Ta": 0.01, "Ga": 0.0}, "lowest_empty_state_shares": {"Si": 0.0, "O": 0.42, "Hf": 0.48, "Ta": 0.05, "Ga": 0.04}, "threshold_shift_V": 0.172, "largest_force_left_eV_per_angstrom": 0.078, "dopants": {"Ga": {"effective_coordination_number": 3.9, "oxygen_bond_angstrom": 1.854, "share_of_its_oxygens_on_Si": 0.31, "share_of_its_oxygens_on_Hf": 0.56}, "Ta": {"effective_coordination_number": 5.12, "oxygen_bond_angstrom": 1.948, "share_of_its_oxygens_on_Si": 0.5, "share_of_its_oxygens_on_Hf": 0.35}}, "Si_O_Si_bridges": 40, "oxygens_on_one_Si": 16, "O_O_bonds": 0}, "structure_from_the_learned_potentials": {"cell_angstrom": [10.5, 10.5, 29.0], "elements": "Si O Si Si Si O O Si O O Si O O O O O Si O Si O O O O Si O Si Si O O O O Si O O O Si Si Si O O O Si Si Si Si O Si O O O O O O Si O O Si O O O O O O O O O Si O O Si O O Hf Hf O O O O Hf O Hf O O O O O O O Hf O O O O Hf Hf O O O Hf Hf O O Hf Hf O O O Hf O O O O O O O Hf Hf O Hf O O O O O O O O Hf O Hf O Hf Hf O O Hf O Hf O Hf O Hf Hf O Ta O Ga Ta O O O Ta O O Ga O O O O Ga O O O O Ga O Ta O", "tags": "000101000001100001110101011000110100001110110110101011000011010011101011212221211122111211212222122122212211221122212211112211121211211221221111111111111111111111111111", "positions_angstrom": [[4.517, 4.554, 6.147], [3.075, 4.313, 6.84], [4.161, 9.939, 6.164], [7.091, 9.333, 12.468], [8.043, 7.101, 6.229], [4.249, 0.613, 10.237], [4.951, 3.144, 5.49], [3.866, 0.668, 8.645], [1.1, 3.578, 8.507], [8.564, 9.489, 8.595], [5.426, 1.963, 6.507], [8.675, 0.732, 10.593], [8.865, 2.607, 12.526], [9.339, 2.092, 8.235], [1.422, 2.11, 6.399], [8.844, 5.83, 5.633], [1.598, 0.598, 6.98], [7.529, 8.886, 10.963], [4.658, 0.64, 11.821], [10.268, 4.445, 15.808], [9.036, 8.365, 6.291], [3.579, 6.644, 11.131], [6.899, 2.22, 7.073], [10.429, 5.367, 14.483], [2.257, 0.732, 8.458], [5.056, 5.994, 11.019], [8.718, 9.649, 10.17], [7.51, 6.721, 7.727], [4.508, 1.939, 7.861], [8.569, 0.456, 6.338], [0.004, 0.445, 12.435], [0.307, 9.349, 12.14], [5.689, 4.797, 7.254], [6.426, 4.246, 13.444], [2.621, 10.382, 5.944], [6.006, 6.187, 8.026], [9.541, 4.578, 6.348], [8.461, 1.982, 6.854], [5.004, 4.386, 11.192], [5.742, 6.227, 9.59], [10.089, 9.005, 10.713], [9.264, 9.726, 7.128], [5.207, 3.617, 12.596], [3.702, 3.546, 14.995], [1.624, 3.633, 6.954], [3.859, 4.009, 13.47], [9.01, 1.05, 12.165], [5.227, 0.574, 5.692], [5.563, 9.841, 12.219], [0.638, 4.596, 6.089], [0.037, 4.533, 13.076], [5.017, 7.252, 7.305], [10.19, 8.524, 13.392], [3.511, 9.955, 14.19], [9.304, 4.631, 7.982], [4.519, 5.859, 5.156], [5.155, 7.275, 5.678], [0.322, 10.137, 7.173], [1.301, 6.224, 14.652], [3.442, 0.445, 12.896], [6.736, 7.377, 5.295], [3.536, 5.192, 19.531], [4.384, 8.617, 5.257], [4.37, 9.854, 7.803], [1.826, 8.975, 11.862], [9.844, 3.755, 10.451], [9.388, 4.069, 11.999], [8.979, 3.137, 5.832], [6.183, 6.21, 15.188], [10.008, 3.449, 8.867], [5.36, 2.048, 12.211], [8.32, 5.27, 12.122], [3.658, 2.766, 22.324], [1.768, 6.303, 19.634], [8.902, 1.355, 21.839], [3.66, 1.394, 23.798], [1.911, 3.884, 22.022], [3.614, 10.433, 19.684], [0.16, 2.769, 22.32], [7.156, 2.478, 20.211], [5.393, 1.013, 19.723], [1.817, 2.884, 18.205], [5.407, 1.355, 21.838], [3.656, 6.653, 23.769], [1.39, 5.611, 17.663], [0.158, 7.675, 20.19], [9.006, 10.357, 18.036], [1.914, 9.14, 22.01], [5.472, 6.352, 19.724], [7.26, 1.288, 16.177], [7.159, 4.214, 23.843], [0.142, 5.124, 19.761], [3.655, 4.211, 23.844], [0.162, 8.024, 22.29], [5.407, 5.362, 23.408], [8.907, 3.881, 22.028], [7.736, 8.65, 16.304], [3.665, 9.45, 23.828], [8.912, 0.099, 23.416], [0.12, 9.001, 18.515], [5.407, 3.882, 22.032], [0.161, 4.214, 23.837], [7.162, 8.02, 22.294], [3.784, 3.609, 18.271], [0.158, 6.654, 23.762], [5.404, 6.609, 21.816], [3.712, 2.477, 20.062], [8.944, 6.289, 19.747], [5.416, 9.138, 22.013], [1.911, 6.613, 21.812], [8.716, 5.045, 18.068], [8.794, 2.508, 18.18], [7.156, 1.396, 23.8], [0.163, 9.451, 23.828], [0.161, 1.395, 23.789], [8.953, 1.158, 19.753], [3.663, 8.021, 22.292], [7.156, 6.654, 23.771], [7.214, 3.791, 18.616], [3.853, 7.723, 20.096], [2.321, 2.736, 15.172], [3.76, 4.598, 16.258], [8.903, 6.61, 21.813], [7.166, 9.45, 23.834], [7.147, 5.161, 20.086], [5.608, 2.424, 18.15], [0.168, 10.416, 19.994], [1.91, 5.362, 23.401], [0.082, 2.002, 16.521], [7.156, 2.767, 22.325], [0.136, 2.401, 20.198], [7.268, 8.927, 18.269], [8.908, 5.361, 23.403], [1.914, 8.044, 18.481], [7.067, 7.722, 20.116], [5.414, 0.099, 23.417], [1.915, 1.357, 21.837], [10.493, 4.004, 17.688], [8.911, 9.139, 22.011], [1.914, 0.1, 23.414], [5.011, 2.594, 15.254], [1.796, 1.263, 19.686], [3.795, 8.803, 18.384], [3.596, 1.55, 17.145], [9.221, 8.526, 15.094], [2.227, 10.378, 15.14], [9.016, 1.021, 16.534], [1.839, 1.287, 16.333], [3.49, 7.412, 16.651], [5.926, 6.65, 12.228], [0.169, 8.116, 16.396], [7.171, 6.052, 13.557], [9.029, 6.313, 14.521], [7.91, 0.157, 12.977], [4.932, 6.206, 16.474], [5.436, 10.218, 17.863], [7.147, 10.454, 19.763], [3.6, 8.374, 13.907], [5.571, 5.019, 18.01], [2.998, 7.758, 12.349], [5.546, 7.638, 18.083], [4.828, 10.316, 15.116], [7.472, 8.187, 13.579], [9.57, 10.323, 15.256], [1.691, 6.895, 16.31], [8.949, 7.8, 18.442], [5.445, 1.107, 16.325], [1.544, 0.085, 17.893]]}, "structure_after_r2SCAN": {"cell_angstrom": [10.5, 10.5, 29.0], "elements": "Si O Si Si Si O O Si O O Si O O O O O Si O Si O O O O Si O Si Si O O O O Si O O O Si Si Si O O O Si Si Si Si O Si O O O O O O Si O O Si O O O O O O O O O Si O O Si O O Hf Hf O O O O Hf O Hf O O O O O O O Hf O O O O Hf Hf O O O Hf Hf O O Hf Hf O O O Hf O O O O O O O Hf Hf O Hf O O O O O O O O Hf O Hf O Hf Hf O O Hf O Hf O Hf O Hf Hf O Ta O Ga Ta O O O Ta O O Ga O O O O Ga O O O O Ga O Ta O", "tags": "000101000001100001110101011000110100001110110110101011000011010011101011212221211122111211212222122122212211221122212211112211121211211221221111111111111111111111111111", "positions_angstrom": [[4.517, 4.554, 6.147], [3.075, 4.313, 6.84], [4.161, 9.939, 6.164], [7.082, 9.157, 12.426], [8.043, 7.101, 6.229], [4.246, 0.529, 10.223], [4.951, 3.144, 5.49], [3.866, 0.668, 8.645], [1.1, 3.578, 8.507], [8.564, 9.489, 8.595], [5.426, 1.963, 6.507], [8.659, 0.609, 10.618], [8.839, 2.437, 12.538], [9.339, 2.092, 8.235], [1.422, 2.11, 6.399], [8.844, 5.83, 5.633], [1.598, 0.598, 6.98], [7.543, 8.738, 10.929], [4.664, 0.46, 11.789], [10.201, 4.148, 15.661], [9.036, 8.365, 6.291], [3.506, 6.378, 11.028], [6.899, 2.22, 7.073], [10.394, 5.124, 14.39], [2.257, 0.732, 8.458], [5.014, 5.795, 10.963], [8.716, 9.544, 10.157], [7.51, 6.721, 7.727], [4.508, 1.939, 7.861], [8.569, 0.456, 6.338], [-0.015, 0.259, 12.445], [0.306, 9.183, 12.076], [5.689, 4.797, 7.254], [6.394, 4.042, 13.408], [2.621, 10.382, 5.944], [6.006, 6.187, 8.026], [9.541, 4.578, 6.348], [8.461, 1.982, 6.854], [5.028, 4.185, 11.121], [5.744, 6.145, 9.591], [10.093, 8.882, 10.649], [9.264, 9.726, 7.128], [5.211, 3.406, 12.523], [3.66, 3.2, 14.875], [1.624, 3.633, 6.954], [3.828, 3.72, 13.374], [8.994, 0.883, 12.186], [5.227, 0.574, 5.692], [5.55, 9.641, 12.172], [0.638, 4.596, 6.089], [0.015, 4.354, 12.971], [5.017, 7.252, 7.305], [10.205, 8.275, 13.278], [3.467, 9.666, 14.069], [9.304, 4.631, 7.982], [4.519, 5.859, 5.156], [5.155, 7.275, 5.678], [0.322, 10.137, 7.173], [1.277, 5.952, 14.546], [3.438, 0.242, 12.846], [6.736, 7.377, 5.295], [3.483, 4.74, 19.39], [4.384, 8.617, 5.257], [4.37, 9.854, 7.803], [1.829, 8.821, 11.784], [9.815, 3.64, 10.443], [9.329, 3.888, 11.964], [8.979, 3.137, 5.832], [6.151, 5.977, 15.128], [10.008, 3.449, 8.867], [5.408, 1.837, 12.193], [8.243, 5.072, 12.073], [3.624, 2.216, 22.186], [1.714, 5.844, 19.482], [8.867, 0.805, 21.7], [3.626, 0.843, 23.66], [1.876, 3.334, 21.884], [3.563, 9.974, 19.547], [0.125, 2.219, 22.181], [7.116, 1.98, 20.076], [5.357, 0.54, 19.577], [1.763, 2.494, 18.091], [5.372, 0.805, 21.7], [3.622, 6.103, 23.631], [1.342, 5.237, 17.509], [0.11, 7.18, 20.049], [8.986, 9.945, 17.904], [1.879, 8.59, 21.872], [5.442, 5.876, 19.587], [7.222, 0.921, 16.074], [7.124, 3.664, 23.704], [0.097, 4.648, 19.58], [3.621, 3.661, 23.706], [0.127, 7.473, 22.152], [5.372, 4.812, 23.27], [8.872, 3.33, 21.889], [7.726, 8.32, 16.171], [3.63, 8.899, 23.69], [8.877, -0.451, 23.278], [0.082, 8.566, 18.379], [5.372, 3.331, 21.894], [0.126, 3.664, 23.699], [7.127, 7.47, 22.156], [3.733, 3.161, 18.138], [0.123, 6.103, 23.624], [5.37, 6.058, 21.678], [3.678, 2.005, 19.928], [8.888, 5.834, 19.592], [5.381, 8.588, 21.875], [1.876, 6.063, 21.674], [8.644, 4.614, 17.922], [8.77, 2.075, 18.075], [7.121, 0.845, 23.661], [0.128, 8.901, 23.69], [0.126, 0.844, 23.651], [8.924, 0.689, 19.621], [3.628, 7.471, 22.154], [7.121, 6.104, 23.632], [7.176, 3.331, 18.497], [3.845, 7.252, 19.963], [2.279, 2.389, 15.056], [3.718, 4.24, 16.149], [8.868, 6.06, 21.675], [7.131, 8.9, 23.695], [7.109, 4.665, 19.973], [5.567, 1.983, 18.03], [0.139, 9.941, 19.874], [1.876, 4.812, 23.263], [0.03, 1.702, 16.387], [7.121, 2.217, 22.187], [0.1, 1.916, 20.077], [7.231, 8.49, 18.104], [8.874, 4.811, 23.265], [1.884, 7.635, 18.379], [7.043, 7.216, 19.981], [5.379, -0.451, 23.279], [1.88, 0.807, 21.698], [10.449, 3.63, 17.52], [8.876, 8.588, 21.873], [1.88, -0.451, 23.276], [4.961, 2.238, 15.151], [1.763, 0.809, 19.54], [3.775, 8.355, 18.264], [3.529, 1.164, 17.024], [9.22, 8.23, 14.964], [2.153, 10.04, 14.993], [8.98, 0.679, 16.446], [1.769, 0.933, 16.196], [3.457, 7.041, 16.535], [5.828, 6.455, 12.213], [0.148, 7.786, 16.29], [7.116, 5.856, 13.49], [9.011, 6.088, 14.444], [7.888, -0.029, 12.975], [4.891, 5.818, 16.381], [5.388, 9.796, 17.732], [7.112, 9.973, 19.616], [3.546, 8.092, 13.766], [5.541, 4.569, 17.884], [2.919, 7.513, 12.21], [5.525, 7.185, 17.944], [4.773, 9.964, 15.022], [7.466, 7.977, 13.503], [9.581, 10.026, 15.165], [1.667, 6.564, 16.204], [8.907, 7.372, 18.308], [5.405, 0.75, 16.222], [1.466, -0.291, 17.746]]}, "run_times": ["melt and quench of 2 cells with the learned potential PET-MAD, 64 runs (168 atoms): 1,980 to 5,431 s each on 4 vCPUs (AMD EPYC, Intel Xeon).", "r²SCAN relaxation, 128 runs (168 atoms): 87 to 1,129 s each on 16 vCPUs (AMD EPYC, Intel Xeon).", "HSE06 single point, 4 runs (168 atoms): 411 to 964 s each on 16 vCPUs (AMD EPYC, Intel Xeon)."]}